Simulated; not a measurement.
{"formula": "RbHoO2", "space_group": "R-3m", "property": "band gap", "method": {"name": "HSE06, without phonons or spin–orbit coupling", "program": "our DFT code"}, "notes": ["Real 4f levels can lie within the gap, and absorb light below it.", "Coordinates of k are in the reciprocal axes of the conventional cell.", "The remaining notes are on the crystal's structure and ground state.", "Ho is calculated as trivalent, with its 4f electrons held in the core, so their moment and levels are left out. Its PAW file is pslibrary's, regenerated with an added f projector that was set by agreement with VASP."], "structure": {"cell": {"a": 3.456, "c": 19.498}, "sites": [["Rb", "3a", 0, 0, 0], ["Ho", "3b", 0, 0, 0.5], ["O", "6c", 0, 0, 0.225]], "relaxed_in": "r²SCAN", "starting_structure": "a measured one from the Crystallography Open Database"}, "values": {"band_gap_eV": 5.1, "gap_type": "indirect", "valence_top_at": "Γ", "conduction_bottom_at": "zone-boundary point k = (0, 0.5, 1)", "least_direct_gap_eV": 5.3, "least_direct_gap_at": "zone-boundary point k = (0, 0.5, 1)"}, "ground_state": {"method": "r²SCAN", "program": "our DFT code", "energy_above_hull_meV_per_atom": 0, "band_gap_eV": 4.11, "magnetic_order_without_4f_moments": "none"}, "notes_on_the_results": {"on_the_method": {"known_error": "In our tests on crystals other than halides to which it gave 4 to 6 eV, HSE06 missed 14 measured band gaps by 0.4 eV on average, nearly always too narrow, and 28 edges of absorption by as much, either way."}}, "run_times": {"this_property": ["Our DFT code, HSE06 single point with band energies (4 atoms, 100 k-points, bands at 3 k-points): 15 s on 16 vCPUs (AMD EPYC)."]}}